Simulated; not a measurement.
{"formula": "Sr2Pt4InSn3", "space_group": "P-4m2", "property": "plasma frequency and Fermi velocity", "method": {"name": "r²SCAN", "program": "The DFT code and BoltzTraP2 26.3.1", "known_error": "In our tests on 28 metals, its plasma frequencies missed the measured ones by 13% in the median and were mostly too high, most of all in the magnets Fe and FeSn, at 1.7 and 2.6 times the measured."}, "notes": ["BoltzTraP2 interpolated the bands from 228 irreducible k-points. The sums over the Fermi surface are at 300 K, without spin–orbit coupling. The plasma frequency is Drude's, unscreened. All electrons are taken to have one mean free path λ, which isn't calculated. Correlations that make electrons heavier are left out."], "values": {"plasma_frequency_eV": 4.49, "rms_fermi_velocity_1e5_m_per_s": 6.03, "resistivity_times_mean_free_path_1e-16_ohm_m2": 15.3, "lowest_plasma_frequency_eV": 3.28, "highest_plasma_frequency_eV": 4.98, "resistivity_times_mean_free_path_along_best_axis_1e-16_ohm_m2": 12.0, "resistivity_times_mean_free_path_along_worst_axis_1e-16_ohm_m2": 33.2}, "structure": {"cell": {"a": 4.648, "c": 10.736}, "sites": [["Sr", "2g", 0, 0.5, 0.2431], ["Pt", "1a", 0, 0, 0], ["Pt", "1b", 0.5, 0.5, 0], ["Pt", "2g", 0, 0.5, 0.6312], ["In", "1c", 0.5, 0.5, 0.5], ["Sn", "1d", 0, 0, 0.5], ["Sn", "2g", 0, 0.5, 0.8766]], "relaxed_in": "r²SCAN", "starting_structure": "a calculated one from the Alexandria database"}, "ground_state": {"method": "r²SCAN", "program": "dft", "energy_above_hull_meV_per_atom": 7, "magnetic_order": "none"}, "notes_on_the_results": {"notes": ["The plasma frequency is 4.98 eV in the ab plane and 3.28 along c, with a root mean square of 4.49. On their own k-mesh, these sums have 0.49 states per eV and atom at the Fermi level.", "The resistivity times λ is 12.0 × 10⁻¹⁶ Ω m² in the ab plane and 33.2 along c, with a harmonic mean of 15.3."]}, "run_times": {"this_property": ["r²SCAN single point with band energies (10 atoms, 196 k-points, bands at 40 k-points): 37 s on 4 vCPUs (AMD EPYC).", "r²SCAN single point with band energies, 4 runs (10 atoms, 196 k-points): from 15 s (bands at 98 k-points) to 41 s (bands at 320 k-points) on 16 vCPUs (AMD EPYC), summing to 1.9 min.", "BoltzTraP2, band interpolation and Boltzmann transport, 3 runs (10 atoms, 8 bands): from 4 s (40 irreducible k-points) to 6 s (228 irreducible k-points) on 4 vCPUs (AMD EPYC), summing to 15 s.", "Together these used 34 vCPU-minutes."]}}